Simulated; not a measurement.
{"conductor": "WSi2 (C11b)", "space_group": "I4/mmm (139)", "shape": "a free-standing (110) film", "atoms_in_the_bare_cut's_repeat": "W6Si12", "nominal_thickness_nm_at_r²SCAN's_lattice": 1.36, "series": ["The (110) films of WSi2 (C11b)"], "about": "The ballistic conductance counts the channels that are open along the current, with the atoms at rest. It's the most that this perfect periodic structure could pass, with ideal contacts, and isn't a resistivity: a real line conducts far less once it's longer than a mean free path, and roughness can scatter its surface's states most.", "method": "Plane-wave PAW DFT in VASP, in r²SCAN, PBEsol, RPBE and PBEsol+SOC, at 450 eV, with the datasets Si and W_sv, about 15 Å of vacuum and no dipole correction. The structure is r²SCAN's, and in PBEsol and RPBE it's scaled evenly to that method's own bulk volume, without being relaxed again. PBEsol+SOC adds spin–orbit coupling to PBEsol's converged potential, without further self-consistency. The self-consistent run, which gives the work function, has a Gaussian smearing of 0.06 eV, and k-points that span 60 Å or more. In its fixed potential we took the bands and their slopes at 208 k-points in r²SCAN. Our own script then continued each level linearly across its cell of that mesh, found the chemical potential at 300 K, and averaged the number of open channels over the electrons' energies. The bulk's values are calculated likewise, along the same direction. The nominal thickness is that of a layer that holds the conductor's atoms at the bulk's mean volume for an atom. The excess energy is at 0 K, over as much of the bulk crystal as its atoms make. 1 fΩ m² is 10⁻¹⁵ Ω m², and one quantum is 77.5 µS.", "structure_found_by": "It's a flat cut through the crystal. It keeps r²SCAN's bulk lattice along its plane, in the shortest repeat. PBEsol relaxed all its atoms, both as cut and from a shaken start with no symmetry. The shaken one ended no lower, to within 7 meV, so r²SCAN then relaxed the other. Longer repeats and other packings weren't searched, so it needn't be the lowest form, and a real film might reconstruct or break up. r²SCAN's relaxation has 0.1 eV of smearing, and k-points that span 40 Å or more. With those it also tried a start with parallel moments and one with mixed signs. No moment of 0.1 μB stayed that lowers the cell by 3 meV, so the final runs start with no spin.", "tests": "Our sums gave free electrons' exact conductance within 1% in one, two and three dimensions, but they can miscount at a node or a small gap, usually upwards, unless the mesh there is very fine. Several metals' bulk conductances are within about 1% of those that a second code, our DFT code, gave by another method, and CoSi's and CuAl2's within 3%. A finer mesh moved most tested bulks' by at most about 1%. In seven films, of Cu, Ru, Mo, NiAl, MoP, CoSi and NbAs, a cutoff of 600 eV, 5 Å more vacuum, denser k-points or a finer mesh for the bands moved r²SCAN's conductance by at most 1.1%, its excess energy by 0.4% and its work function by 0.03 eV (0.7%). ", "lab_check": "The conductance hasn't been checked against measurements. The work functions missed our check, on 24 clean faces of ten elements, in films of 1.5 nm or more, against Derry, Kern and Worth's recommended values (as arXiv:1902.07811 quotes them). On average r²SCAN's were 0.28 eV (5.9%) off, PBEsol's 0.20 eV (4.2%) and RPBE's 0.41 eV (8.7%), mostly too low, where our mark was 5%. Their changes between faces were 38 to 43% off, against a mark of 35%, though about 89% had the right sign.", "results": {"r²SCAN": {"ballistic_conductance_along": {"[1-1-1]": {"in_quanta_of_2e2_over_h_per_nm_of_width": 7.12, "per_area_of_the_cross_section_per_fOhm_m2": 0.404, "the_bulk's_per_fOhm_m2": 0.152, "over_the_bulk's": 2.65, "quanta_with_the_chemical_potential_shifted_by_eV": {"-0.2": 7.91, "-0.1": 7.8, "+0.1": 5.77, "+0.2": 5.28}, "conductivity_over_the_bulk's_if_all_states_had_one_lifetime": 1.18}, "[1-10]": {"in_quanta_of_2e2_over_h_per_nm_of_width": 6.83, "per_area_of_the_cross_section_per_fOhm_m2": 0.388, "the_bulk's_per_fOhm_m2": 0.131, "over_the_bulk's": 2.96, "quanta_with_the_chemical_potential_shifted_by_eV": {"-0.2": 6.61, "-0.1": 6.74, "+0.1": 7.26, "+0.2": 7.26}, "conductivity_over_the_bulk's_if_all_states_had_one_lifetime": 1.34}}, "density_of_states_at_the_chemical_potential_per_eV_and_atom_of_the_conductor": 0.47, "the_bulk's_density_of_states": 0.0638, "work_function_eV": 4.24, "excess_energy_eV_per_atom": 0.3, "excess_energy_per_nominal_surface_J_m2": 2.44}, "PBEsol": {"lengths_scaled_by": 0.9988, "ballistic_conductance_along": {"[1-1-1]": {"in_quanta_of_2e2_over_h_per_nm_of_width": 8.34, "per_area_of_the_cross_section_per_fOhm_m2": 0.474, "the_bulk's_per_fOhm_m2": 0.168, "over_the_bulk's": 2.83, "quanta_with_the_chemical_potential_shifted_by_eV": {"-0.2": 8.79, "-0.1": 8.65, "+0.1": 6.62, "+0.2": 6.22}, "conductivity_over_the_bulk's_if_all_states_had_one_lifetime": 1.31}, "[1-10]": {"in_quanta_of_2e2_over_h_per_nm_of_width": 8.85, "per_area_of_the_cross_section_per_fOhm_m2": 0.503, "the_bulk's_per_fOhm_m2": 0.138, "over_the_bulk's": 3.66, "quanta_with_the_chemical_potential_shifted_by_eV": {"-0.2": 7.47, "-0.1": 7.87, "+0.1": 8.26, "+0.2": 8.38}, "conductivity_over_the_bulk's_if_all_states_had_one_lifetime": 1.83}}, "density_of_states_at_the_chemical_potential_per_eV_and_atom_of_the_conductor": 0.549, "the_bulk's_density_of_states": 0.073, "work_function_eV": 4.38, "excess_energy_eV_per_atom": 0.315, "excess_energy_per_nominal_surface_J_m2": 2.57}, "RPBE": {"lengths_scaled_by": 1.0097, "ballistic_conductance_along": {"[1-1-1]": {"in_quanta_of_2e2_over_h_per_nm_of_width": 7.98, "per_area_of_the_cross_section_per_fOhm_m2": 0.449, "the_bulk's_per_fOhm_m2": 0.159, "over_the_bulk's": 2.82, "quanta_with_the_chemical_potential_shifted_by_eV": {"-0.2": 8.6, "-0.1": 8.33, "+0.1": 6.41, "+0.2": 6.67}, "conductivity_over_the_bulk's_if_all_states_had_one_lifetime": 1.27}, "[1-10]": {"in_quanta_of_2e2_over_h_per_nm_of_width": 8.12, "per_area_of_the_cross_section_per_fOhm_m2": 0.457, "the_bulk's_per_fOhm_m2": 0.133, "over_the_bulk's": 3.44, "quanta_with_the_chemical_potential_shifted_by_eV": {"-0.2": 7.33, "-0.1": 7.48, "+0.1": 7.82, "+0.2": 7.86}, "conductivity_over_the_bulk's_if_all_states_had_one_lifetime": 1.63}}, "density_of_states_at_the_chemical_potential_per_eV_and_atom_of_the_conductor": 0.552, "the_bulk's_density_of_states": 0.0739, "work_function_eV": 4.17, "excess_energy_eV_per_atom": 0.268, "excess_energy_per_nominal_surface_J_m2": 2.14}, "PBEsol+SOC": {"lengths_scaled_by": 0.9988, "ballistic_conductance_along": {"[1-1-1]": {"in_quanta_of_2e2_over_h_per_nm_of_width": 7.08, "per_area_of_the_cross_section_per_fOhm_m2": 0.403, "the_bulk's_per_fOhm_m2": 0.164, "over_the_bulk's": 2.46, "quanta_with_the_chemical_potential_shifted_by_eV": {"-0.2": 7.56, "-0.1": 7.4, "+0.1": 5.82, "+0.2": 5.69}, "conductivity_over_the_bulk's_if_all_states_had_one_lifetime": 1.05}, "[1-10]": {"in_quanta_of_2e2_over_h_per_nm_of_width": 7.21, "per_area_of_the_cross_section_per_fOhm_m2": 0.41, "the_bulk's_per_fOhm_m2": 0.132, "over_the_bulk's": 3.11, "quanta_with_the_chemical_potential_shifted_by_eV": {"-0.2": 6.47, "-0.1": 6.62, "+0.1": 7.25, "+0.2": 7.41}, "conductivity_over_the_bulk's_if_all_states_had_one_lifetime": 1.34}}, "density_of_states_at_the_chemical_potential_per_eV_and_atom_of_the_conductor": 0.518, "the_bulk's_density_of_states": 0.073}}, "agreement_on_the_conductance_per_area": {"[1-1-1]": {"range_across_methods_as_percent_of_their_mean": 17, "it_is": "above the bulk's in every method"}, "[1-10]": {"range_across_methods_as_percent_of_their_mean": 26, "it_is": "above the bulk's in every method"}}, "inside_the_film": {"about": "In r²SCAN. The shares of the conductance along [1-1-1] weigh each state by its projections on the atoms' spheres, which favour d orbitals.", "layers": 6, "spacings_of_the_top_layers_in_the_bulk_and_here_A": [[2.273, 2.25], [2.273, 2.278], [2.273, 2.269]], "percent_of_the_conductance_by_layer_from_the_top": [["WSi2", 29.7], ["WSi2", 10.0], ["WSi2", 10.2], ["WSi2", 10.2], ["WSi2", 10.0], ["WSi2", 29.7]]}, "structure_in_r²SCAN": {"repeat_A": [[4.5148, 0.0, 0.0], [2.227, 3.9273, 0.0]], "currents'_directions": {"[1-1-1]": [1.0, 0.0, 0.0], "[1-10]": [0.503, -0.864, 0.0]}, "atoms_A": [["Si", 1.089, 0.634, 7.488], ["Si", 5.653, 3.293, 7.488], ["W", 3.371, 1.964, 7.635], ["Si", 4.486, 2.613, 9.77], ["Si", 2.256, 1.314, 9.77], ["W", 0.0, 0.0, 9.822], ["Si", 1.122, 0.653, 12.061], ["Si", 5.62, 3.274, 12.061], ["W", 3.371, 1.964, 12.074], ["Si", 4.492, 2.617, 14.339], ["Si", 2.249, 1.31, 14.339], ["W", 0.0, 0.0, 14.326], ["Si", 1.115, 0.649, 16.63], ["Si", 5.627, 3.278, 16.63], ["W", 3.371, 1.964, 16.578], ["Si", 4.46, 2.598, 18.912], ["Si", 2.282, 1.329, 18.912], ["W", 0.0, 0.0, 18.765]]}, "run_times": ["r²SCAN relaxation of a bulk crystal, in VASP, 2 runs (3 atoms): 59 to 133 s each on 16 vCPUs (AMD EPYC, Intel Xeon).", "r²SCAN bands of a bulk crystal, in VASP (3 atoms): 1,541 s on 32 vCPUs (Intel Xeon).", "PBEsol relaxation of a bulk crystal, in VASP, 2 runs (3 atoms): 16 to 63 s each on 16 vCPUs (AMD EPYC, Intel Xeon).", "PBEsol bands of a bulk crystal, in VASP (3 atoms): 377 s on 32 vCPUs (Intel Xeon).", "RPBE relaxation of a bulk crystal, in VASP, 2 runs (3 atoms): 25 to 100 s each on 16 vCPUs (AMD EPYC, Intel Xeon).", "RPBE bands of a bulk crystal, in VASP (3 atoms): 729 s on 32 vCPUs (AMD EPYC).", "PBEsol bands with spin–orbit coupling of a bulk crystal, in VASP (3 atoms): 2,118 s on 32 vCPUs (Intel Xeon).", "PBEsol relaxation of a film, in VASP, 2 runs (18 atoms): 489 to 773 s each on 16 vCPUs (AMD EPYC, Intel Xeon).", "r²SCAN relaxation of a film, in VASP (18 atoms): 1,574 s on 16 vCPUs (AMD EPYC).", "r²SCAN single point of a film, in VASP, 2 runs (18 atoms): 1,704 to 1,876 s each on 16 vCPUs (AMD EPYC).", "r²SCAN bands of a film, in VASP (18 atoms): 2,715 s on 16 vCPUs (Intel Xeon).", "r²SCAN single point of a bulk crystal, in VASP (3 atoms): 194 s on 16 vCPUs (AMD EPYC).", "PBEsol bands of a film, in VASP (18 atoms): 1,900 s on 16 vCPUs (AMD EPYC).", "PBEsol single point of a bulk crystal, in VASP (3 atoms): 129 s on 16 vCPUs (Intel Xeon).", "RPBE bands of a film, in VASP (18 atoms): 2,121 s on 16 vCPUs (AMD EPYC).", "RPBE single point of a bulk crystal, in VASP (3 atoms): 82 s on 16 vCPUs (Intel Xeon).", "PBEsol bands with spin–orbit coupling of a film, in VASP (18 atoms): 5,646 s on 16 vCPUs (Intel Xeon)."]}